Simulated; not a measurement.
{"molecule": "Si(iBu)F2", "what": "The cross section and rate for the ionisation of difluoro(isobutyl)silicon by electrons, with its polarisability, in the gas", "formula": "C4H9F2Si", "ligands": {"iBu": "isobutyl"}, "about": "Each species is calculated as one molecule in vacuum, in its lowest form found. Molecules are chosen to fill series, and some have never been made.", "series": ["The ions of SiF2X, in the gas", "The ions of Si(iBu)X2, in the gas"], "method": {"structure": "The lowest form found of the neutral, a doublet, from starts that the learned potential OrbMol-v2 proposed. It was relaxed in ωB97X-D3(BJ), in PySCF.", "cross_section": "The binary-encounter-Bethe (BEB) model of Kim and Rudd (Phys. Rev. A 50, 3954), a formula with no fitted constant, on the binding and kinetic energies of Hartree–Fock orbitals from PySCF 2.15.1. Those are in def2-TZVP. The level with the largest share (96%) of the orbital that ωB97X-D3(BJ)'s ion lacks is moved to ωB97M-V's vertical ionisation energy, as is any that lies above that, and the others keep Hartree–Fock's energies, which are often too deep. The rates depend strongly on those levels, so they're rougher than the peak. It's the total over all the ions that a collision gives, but leaves out excitation followed by autoionisation. Orbitals of like energies are listed together. Atoms beyond Ne have that basis uncontracted, and SBKJC core potentials, after Huo and Kim (Chem. Phys. Lett. 319, 576). Ionisation from those cores is left out.", "on_G₀W₀'s_levels": "The same sum, on ωB97X-D3(BJ)'s orbitals in that basis, with their binding energies from PySCF's G₀W₀ (density-fitted, by analytic continuation), and with no level moved. Each estimates a band of the photoelectron spectrum, without spin–orbit coupling, though beyond about 20 eV a real band often breaks up into satellites. Levels that DFT puts deeper than 40 eV only keep DFT's energies, and are marked so. A level's make-up is Löwdin's, in the free atoms' orbitals. Each spin has levels of its own, which only roughly stand for the ion's multiplets.", "dipole_and_polarisability": "ωB97M-V without its VV10 term, in PySCF, with all electrons in x2c-TZVPPall and diffuse functions. The polarisability is the electronic part alone, from the dipole in small static fields."}, "checks_against_measurements": ["On 13 measured peak cross sections of main-group molecules (etchants, CO2 and halides of Si, Ga, Ge and Sn), BEB on Hartree–Fock's levels is off by a mean of 1.54 Å² (20.6%), and it misses the limits that were set beforehand (20% in values, 50% in their differences, and 85% of those with the right sign). Its mean signed error is -9.8%, and its largest is 3.71 Å². Its differences between related molecules are 38% off, and 10 of the 11 that are clearly not zero have the right sign. On those 13, BEB on G₀W₀'s levels is off by 22.7%, and misses the limits too. On 7 more (alcohols, oxides of nitrogen and C2H2), which are too few to judge, the two are off by 12.5% and 20.6%, or 16.1% and 19.5% with a rough value for SiMe4.", "The rates, and the cross sections away from the peak, aren't checked.", "On 240 measured photoelectron bands up to 20 eV, of 50 small closed-shell molecules with no metal (matched in order), G₀W₀ is off by a mean of 0.24 eV (1.6%) and at most 1.0 eV, which passes the limit of 3% that was set beforehand. On 58 measured first bands of closed shells, many with heavy atoms, G₀W₀ is off by a mean of 0.15 eV (1.3%) and at most 0.5 eV, which passes the limit of 3% that was set beforehand. Radicals' aren't checked.", "On 16 measured polarisabilities (of hydrides, halides, three metallocenes and OsO4), ωB97M-V is off by a mean of 0.31 Å³ (3.6%), which passes the limit of 6% that was set beforehand, as do its trends. It had no case like this one, so this counts as unchecked."], "vertical_ionisation_energy_eV": {"ωB97M-V": 8.3, "PBE0-D3(BJ)": 8.47, "r²SCAN-D4": 8.41, "B2GP-PLYP-D3(BJ)": 8.45, "CCSD(T)": 8.48}, "Hartree–Fock_orbitals_[binding_eV,kinetic_eV,electrons]": [[9.7, 28.0, 1, "moved to the ionisation energy"], [12.3, 32.8, 1], [13.1, 33.9, 5], [14.0, 29.9, 1], [14.4, 29.9, 3], [14.9, 27.5, 2], [16.4, 29.4, 4], [17.3, 76.2, 2], [17.6, 39.9, 1], [17.6, 58.6, 2], [18.1, 76.2, 2], [18.6, 72.7, 3], [19.3, 78.3, 2], [20.5, 60.3, 1], [20.8, 52.9, 1], [21.7, 44.4, 2], [25.6, 34.6, 4], [29.8, 34.3, 2], [43.2, 102.6, 4], [305.6, 435.9, 8], [715.3, 1013.4, 4]], "BEB_cross_section_Å²": {"10 eV": 0.194, "12 eV": 0.412, "15 eV": 1.19, "20 eV": 3.81, "30 eV": 8.58, "50 eV": 13.0, "70 eV": 14.2, "100 eV": 14.2, "200 eV": 11.7, "500 eV": 7.11, "1000 eV": 4.37}, "its_peak": {"eV": 84, "Å²": 14.4}, "BEB_rate_coefficient_for_Maxwellian_electrons_m³_per_s": {"kT = 2 eV": {"value": 2.7e-16, "with_the_methods'_highest_and_lowest_ionisation_energies": [2.5e-16, 2.7e-16]}, "kT = 3 eV": {"value": 2.1e-15, "with_the_methods'_highest_and_lowest_ionisation_energies": [2e-15, 2.1e-15]}, "kT = 5 eV": {"value": 1.4e-14, "with_the_methods'_highest_and_lowest_ionisation_energies": [1.4e-14, 1.4e-14]}, "kT = 10 eV": {"value": 8.4e-14, "with_the_methods'_highest_and_lowest_ionisation_energies": [8.4e-14, 8.4e-14]}}, "on_G₀W₀'s_levels": {"G₀W₀_levels_[binding_eV,kinetic_eV,electrons,make-up]": [[8.8, 31.0, 1, "41% Si 3p, 21% Si 3s"], [11.7, 35.8, 1, "49% C 2p, 27% H 1s"], [12.3, 35.4, 5, "68% C 2p, 24% H 1s"], [13.2, 33.7, 1, "57% C 2p, 26% H 1s"], [13.5, 33.5, 2, "56% C 2p, 30% H 1s"], [13.6, 30.1, 1, "56% C 2p, 40% H 1s"], [14.0, 32.3, 2, "56% C 2p, 34% H 1s"], [15.2, 79.7, 3, "87% F 2p"], [15.4, 37.5, 1, "53% C 2p, 23% H 1s"], [15.5, 43.4, 2, "46% C 2p, 30% F 2p"], [15.5, 76.0, 1, "83% F 2p"], [15.8, 44.6, 1, "46% C 2p, 32% F 2p"], [16.1, 57.1, 1, "56% F 2p, 26% C 2p"], [16.2, 62.9, 3, "67% F 2p"], [16.6, 43.4, 2, "44% C 2p, 32% F 2p"], [17.1, 61.9, 1, "63% F 2p, 22% C 2p"], [17.3, 68.2, 1, "72% F 2p"], [18.6, 61.0, 2, "59% F 2p"], [19.5, 37.8, 2, "31% C 2p, 23% H 1s"], [22.7, 35.4, 4, "48% C 2s, 30% H 1s"], [25.8, 35.0, 2, "65% C 2s, 20% H 1s"], [37.1, 102.9, 4, "86% F 2s"], [279.7, 435.5, 8, "99% C 1s", "DFT's"], [673.6, 1012.9, 4, "100% F 1s", "DFT's"]], "BEB_cross_section_Å²": {"10 eV": 0.11, "12 eV": 0.307, "15 eV": 1.44, "20 eV": 4.69, "30 eV": 10.0, "50 eV": 14.7, "70 eV": 16.0, "100 eV": 15.9, "200 eV": 13.1, "500 eV": 7.87, "1000 eV": 4.82}, "its_peak": {"eV": 82, "Å²": 16.1}, "BEB_rate_coefficient_for_Maxwellian_electrons_m³_per_s": {"kT = 2 eV": 2.6e-16, "kT = 3 eV": 2.3e-15, "kT = 5 eV": 1.7e-14, "kT = 10 eV": 9.8e-14}, "agreement": "Its first level, at 8.81 eV, is 6% above ωB97M-V's vertical ionisation energy. Its peak is 12% above that on Hartree–Fock's levels, and its rate at kT = 3 eV is 10% above theirs."}, "in_ωB97M-V": {"dipole_moment_D": 2.67, "mean_polarisability_Å³": 11.6}, "atoms_in_ωB97X-D3(BJ)_Å": "Si 0.000 0.000 0.000; C -2.527 2.225 -0.390; C -1.072 2.680 -0.254; C -0.718 2.974 1.207; C -0.108 1.656 -0.876; H -2.698 1.286 0.166; H -3.219 2.981 0.011; H -2.795 2.043 -1.443; H -0.959 3.620 -0.823; H -1.355 3.776 1.613; H 0.333 3.283 1.315; H -0.867 2.082 1.840; H -0.384 1.443 -1.923; H 0.928 2.040 -0.888; F 0.996 0.130 1.254; F 0.713 -1.028 -1.008", "run_times": ["ωB97X-D3(BJ) relaxations of a neutral species, with its vibrations, and its single points in four functionals and with spin–orbit coupling, and its ions at that structure, its Hartree–Fock orbitals and its dipole in small fields, in PySCF (16 atoms): 794 s on 8 vCPUs (AMD EPYC).", "ωB97X-D3(BJ) single points of a neutral and its cation, with the neutral's Hartree–Fock orbitals and G0W0 levels, in PySCF (16 atoms): 137 s on 4 vCPUs (AMD EPYC)."]}